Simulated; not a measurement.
{"fragment": "CH3C(CH)CH", "formula": "C4H5", "face": "ε-TaN(10-11)", "about": "Part of a network of reactions for the thermal atomic layer deposition of TaN on itself. The slab was cut from the crystal at rev-vdW-DF2's lattice (a = 5.210, c = 2.913 Å), and is 9.2 Å thick, with its lowest 58% of atoms held and N outermost. In rev-vdW-DF2 it had the lowest surface energy of 12 endings with the film's own formula, of 4 low-index faces that aren't polar, each in its smallest cell. In rev-vdW-DF2's tests of this slab with Cl, CO and an adatom, a finer k-mesh than the energies' moved an energy of adsorption by up to 0.02 eV (0.7%), a wider cell (where the site was the same) by 0.006 eV (0.3%), and more held layers by 0.03 eV (1.1%), where the percentages are of those energies' mean size. Vibrations are taken on a rigid slab, so by the reduced mass the stretch of a bond to one of its N, other than H's, can be a quarter or more too low. The film is taken to be this form of the crystal, though it may grow in another, or be amorphous.", "method": "Plane-wave PAW DFT. rev-vdW-DF2 made the structures and vibrations, from starts that learned potentials proposed, and r²SCAN+rVV10, optB88-vdW and RPBE are single points on those structures. optB88-vdW is close kin to rev-vdW-DF2, so their agreement shows little, and RPBE has no dispersion, so it binds large fragments too weakly. A star marks what is adsorbed. Each fragment is alone in its cell on a clean face, where a film that grows is crowded and rough. Energies are electronic, with no zero-point energy unless they say so. The slab is Ta48N48, with its lowest 56 atoms held, in a cell of 1.12 nm² by 25 Å, with a dipole correction. Its k-mesh is 2×2 shifted for structures and 3×3 shifted for energies, which are extrapolated from a Gaussian smearing of 0.2 eV. Each energy had a search for lower electronic states. rev-vdW-DF2's also tested for a magnet, and the other methods have spin only where it found one. Free molecules and solids were relaxed in rev-vdW-DF2 too, in cells and meshes of their own, and each method has one cutoff for them and the slab. Atoms count as bonded within 1.22 times the sum of their covalent radii plus 0.1 Å, and hollows of different stacking aren't told apart. Wavenumbers are with the slab held still, so by the reduced mass the stretch of a bond to one of its atoms is too low, by up to about half where that atom is much the lighter.", "search": "The learned potential PET-MAD relaxed 112 starts, which were made by docking it at random sites. It then tried 64 changes to the lowest. Another learned potential relaxed 144 more starts. DFT relaxed 5 of the proposed structures.", "known_errors": ["Against 9 binding energies of H, O and small molecules on Ru, Rh and Ir, derived from measurements, the mean absolute error was 0.33 eV (29% of the mean size) in rev-vdW-DF2, 0.49 (43%) in r²SCAN+rVV10, 0.33 (29%) in optB88-vdW and 0.29 (25%) in RPBE. In rev-vdW-DF2, all of them were too strong. RPBE's error is mostly that of NH₃ and two alkanes, which it binds too weakly or not at all. In rev-vdW-DF2, 7 differences between them of over 0.2 eV (0.61 on average) were 25% off, and 100% had the right sign. So rev-vdW-DF2 missed our pass mark (0.2 eV and 25%, with differences under 50% off and 85% right in sign). Trends between faces are barely tested. No measured case had a halogen, a precursor or a large ligand, or was on Mo or a compound.", "A random 75 early fragments were searched again, about three times as hard and from another seed. In rev-vdW-DF2 that found a state over 0.1 eV lower (3% of a mean formation energy) in 6 of them, by at most 0.8 eV. The larger ones among them had had about 50 to 65 starts on PET-MAD, where later ones have 112."], "first_starts_that_became_something_else_on_PET-MAD": {"cyclo[C(CH3)CHCH]*": 17}, "formation_energy_eV": {"reaction": "4 CH4(g) → CH3C(CH)CH* + 5.5 H2(g)", "rev-vdW-DF2": 2.31, "r²SCAN+rVV10": 2.59, "optB88-vdW": 2.24, "RPBE": 3.68, "range": "1.44 eV, 53% of their mean size (0.35 eV without RPBE)", "signs": "agree"}, "in_rev-vdW-DF2": {"bonded": "C to 2 Ta (×2); C to 1 Ta", "bonds_to_the_slab_Å": {"C1–Ta(s)": [2.28, 2.29], "C3–Ta(s)": [2.46], "C4–Ta(s)": [2.19, 2.29]}, "own_bonds_Å": {"C1–H2": 1.09, "C1–C3": 1.41, "C3–C4": 1.41, "C4–H5": 1.1, "C3–C6": 1.51, "C6–H7": 1.1, "C6–H8": 1.1, "C6–H9": 1.1}, "bader_charge_e": -1.26, "bader_charges_e": {"C1": -0.63, "H2": 0.03, "C3": -0.09, "C4": -0.62, "H5": -0.01, "C6": 0.02, "H7": 0.01, "H8": 0.01, "H9": 0.01}, "work_function_eV": {"clean": 4.28, "with_it": 4.12}, "d_band_centre_of_the_bonded_atoms_when_clean_eV": 0.94, "largest_move_of_a_slab_atom_Å": 0.18, "wavenumbers_cm-1": "56 94 156 241 294 332 363 566 572 648 778 826 901 991 1008 1107 1151 1345 1363 1367 1430 1439 2938 2963 2995 3023 3033", "poses_and_their_eV_above_it_on_the_structures_mesh": [["C to 2 Ta (×2); C to 1 Ta", 0.0], ["C to 2 Ta (×2)", 0.26], ["C to 2 Ta; C to 1 Ta; C to 1 N and 1 Ta", 0.63], ["C to 3 Ta; H to 1 Ta; C to 1 N and 1 Ta", 0.66]], "structure_Å": "C1 0.00 0.00 0.98; H2 -0.80 0.39 1.62; C3 1.27 -0.13 1.59; C4 2.37 -0.35 0.74; H5 3.34 -0.21 1.24; C6 1.49 0.19 3.05; H7 2.34 0.87 3.19; H8 0.60 0.64 3.51; H9 1.72 -0.74 3.59; Ta(s) -0.89 -1.21 -0.75; Ta(s) 1.25 1.26 -0.44; Ta(s) 2.61 -1.32 -1.20"}, "run_times": ["a search for a fragment's poses with the learned potential PET-MAD (105 atoms): 462 s on 16 vCPUs (AMD EPYC).", "relaxations with a learned potential, and not DFT (105 atoms): 31 s on one shared H100.", "rev-vdW-DF2 relaxation of a slab, 6 runs (96 to 105 atoms): 72 to 612 s each on 16 vCPUs (AMD EPYC, Intel Xeon).", "rev-vdW-DF2 single point on a slab, with a search for lower electronic states, 3 runs (96 to 105 atoms): 51 to 1,028 s each on 16 vCPUs (AMD EPYC, Intel Xeon).", "r²SCAN+rVV10 single point on a slab, with a search for lower electronic states, 2 runs (96 to 105 atoms): 244 to 514 s each on 16 vCPUs (AMD EPYC, Intel Xeon).", "optB88-vdW single point on a slab, with a search for lower electronic states, 2 runs (96 to 105 atoms): 78 to 247 s each on 16 vCPUs (AMD EPYC, Intel Xeon).", "RPBE single point on a slab, with a search for lower electronic states, 2 runs (96 to 105 atoms): 153 to 277 s each on 16 vCPUs (Intel Xeon).", "rev-vdW-DF2 force constants of an adsorbate by finite differences in the DFT code, 2 runs (105 atoms): 690 to 760 s each on 16 vCPUs (AMD EPYC)."]}